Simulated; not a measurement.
{"formula": "ZrPt2Au", "space_group": "I4/mmm", "property": "Mössbauer parameters", "of": {"nucleus": "197Au"}, "method": {"name": "r²SCAN", "program": "dft", "known_error": "Those of linear gold(I) were 11 to 38% too small, and those of square-planar gold(III) up to 1.9 mm/s off, most of all where the measured one is near zero."}, "notes": ["Spin–orbit coupling is left out, which can move the gradients at and beside Pt and Au. In our tests it moved some heavy elements' by next to nothing, and Bi's in Bi₂Se₃ by over half.", "The line was fitted to shifts from −1.47 to +2.45 mm/s, so one outside that range may be further off."], "structure": {"cell": {"a": 4.082, "c": 8.102}, "sites": [["Zr", "2a", 0, 0, 0], ["Pt", "4d", 0, 0.5, 0.25], ["Au", "2b", 0, 0, 0.5]], "relaxed_in": "r²SCAN", "starting_structure": "a calculated one from the Alexandria database"}, "values": {"sites": {"Au": {"isomer_shift_mm_per_s": null, "quadrupole_splitting_mm_per_s": -1.78, "Vzz_1e21_V_per_m2": -16.8, "asymmetry": 0, "Vzz_axis": "along c"}}}, "ground_state": {"method": "r²SCAN", "program": "dft", "energy_above_hull_meV_per_atom": 26, "magnetic_order": "none"}, "notes_on_the_results": {"notes": ["The parameters are for atoms at rest. Velocities are for the γ ray of 77.3 keV. The splitting has the sign of eQVzz, for the ground level's tabulated quadrupole moment Q of +547 mb (Stone, IAEA, INDC(NDS)-0833, 2021).", "At Au the isomer shift comes out as +2.70 mm/s.", "By Löwdin's projections in the DFT code, Au's d orbitals hold 9.60 electrons, and dxy + dx²−y² − (dxz + dyz)/2 − dz² is −0.05, with z along the axis of Vzz. These counts move charge from anions to cations, so they compare only between sites with like neighbours, and to about 0.03 electron. A positive imbalance makes Vzz more positive, but uneven p orbitals, which aren't counted, often outweigh it.", "The isomer shift is against a source in Pt, from the density at the nucleus by a straight line that is fitted to the measured shifts of 12 sites. It misses those by nearly a fifth of their range, so the shift isn't given as a value."]}, "run_times": {"this_property": ["r²SCAN single point with electric field gradients (4 atoms, 16,000 k-points): 85 s on 4 vCPUs (Intel Xeon).", "r²SCAN single point with electric field gradients on a coarser k-mesh as a check (4 atoms, 5,488 k-points): 73 s on 4 vCPUs (Intel Xeon).", "r²SCAN single point (4 atoms, 3,456 k-points): 19 s on 4 vCPUs (AMD EPYC).", "Together these used 12 vCPU-minutes."]}}